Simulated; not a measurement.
{"formula": "Tl3PaPu3Se8", "space_group": "R-3m", "property": "electric field gradients and quadrupole couplings", "method": {"name": "r²SCAN+rVV10", "program": "dft", "known_error": "In our tests on 74 crystals, none a known magnet or with a U, 83 quadrupole couplings lay typically 10% from the measured ones, but small ones can be far off, and in four salts with nearly degenerate d orbitals Fe's Mössbauer splittings were mostly 1.6 to 3 times too large."}, "notes": ["The gradients are for atoms at rest. Vzz is the tensor's principal value of largest size. A site's number counts its element's sites in the structure's order.", "Spin–orbit coupling is left out, which can move the gradients at and beside Tl, Pa and Pu. In our tests it moved some heavy elements' by next to nothing, and Bi's in Bi₂Se₃ by over half.", "We haven't compared a gradient at Tl with measurement, so the known error doesn't cover it.", "The gradients are those of the magnetic state, whose order, uneven filling of the orbitals or slight distortion can give a site a gradient or an asymmetry that the structure's symmetry forbids. Where it makes a site's atoms differ, the largest is given.", "The remaining notes are on the crystal's structure and ground state.", "Few compounds of Pa have been made, so a missing competing phase is likelier than usual.", "A partly filled 5f shell has several states in r²SCAN, and a calculation can end in one that is up to 0.1 eV per atom above the lowest, with another gap and another ranking of the magnetic orders.", "The ground state's moments on protactinium and plutonium are the spins alone, without the orbital moments that spin–orbit coupling brings. The real moments on protactinium and plutonium, and their order, may be quite different, or they may vanish.", "r²SCAN puts the filled 5f levels of protactinium and plutonium too high and the empty ones too low, so the real gap may be much wider than r²SCAN's.", "r²SCAN+rVV10 can choose the wrong magnetic order, or give one to a crystal that really has none."], "caution": "The crystal's structure or ground state is in some doubt; see the notes after the results.", "values": {"sites": {"Tl": {"Vzz_1e21_V_per_m2": -5.21, "asymmetry": 0.17}, "Pa": {"Vzz_1e21_V_per_m2": null}, "Pu": {"Vzz_1e21_V_per_m2": null}, "Se1": {"Vzz_1e21_V_per_m2": 3.28, "asymmetry": 0.0, "Vzz_axis": "along c"}, "Se2": {"Vzz_1e21_V_per_m2": -4.99, "asymmetry": 0.74, "Vzz_axis": "towards a neighbouring Pa"}}}, "structure": {"cell": {"a": 8.479, "c": 22.878}, "sites": [["Tl", "9d", 0.5, 0, 0.5], ["Pa", "3a", 0, 0, 0], ["Pu", "9e", 0.5, 0, 0], ["Se", "6c", 0, 0, 0.2643], ["Se", "18h", 0.1626, 0.8374, 0.0687]], "relaxed_in": "r²SCAN+rVV10", "starting_structure": "a calculated one from the Alexandria database"}, "ground_state": {"method": "r²SCAN+rVV10", "program": "dft", "energy_above_hull_meV_per_atom": 20, "magnetic_order": "antiferromagnetic"}, "notes_on_the_results": {"notes": ["In 10²¹ V/m², Vzz comes out as +9.3 (asymmetry 0.00) at Pa and +14.1 (asymmetry 0.60) at Pu. That isn't given as a value, since the f shell may be partly filled, and this calculation can't be relied on for which of its orbitals are filled.", "By Löwdin's projections, Se1's p orbital along the axis of Vzz holds 1.48 electrons, and the two across it 1.51 each on average; Se2's p orbital along the axis of Vzz holds 1.52 electrons, and the two across it 1.49 each on average. These counts move charge from anions to cations, so they compare only between sites with like neighbours, and to about 0.03 electron. In our tests an imbalance of under 0.2 electron followed the gradient poorly.", "The remaining notes are on the crystal's structure and ground state.", "The ground state's band edges weren't searched for again with spin–orbit coupling, so its gap with that may be too wide."]}, "run_times": {"this_property": ["r²SCAN+rVV10 single point with electric field gradients (30 atoms, 49 k-points, spin-polarised): 7.7 min on 16 vCPUs (Intel Xeon).", "r²SCAN+rVV10 single point (30 atoms, 49 k-points, spin-polarised): 4.7 min on 16 vCPUs (Intel Xeon).", "Together these used 3.3 vCPU-hours."]}}